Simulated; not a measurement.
{"material": "amorphous Si₅₃Al₄₇ oxynitride with 29% N", "family": "silicate glasses and oxynitrides", "design": {"base": "Si", "second": "Al", "second_percent": 47, "third": null, "third_percent": 0, "fourth": null, "fourth_percent": 0, "nitrogen": 29}, "nominal_atomic_percent": {"Al": 18.49, "N": 17.59, "O": 43.06, "Si": 20.85}, "method": "One cell of this glass, which learned potentials quenched from the melt and DFT then relaxed. One cell's values scatter about the glass's. Springs kept the hot anions from pairing. So fast a quench leaves more disorder than a real glass has, and the composition may really crystallise or unmix. VASP then calculated the cells in r²SCAN+rVV10 at one k-point, without spin. A cell counts as relaxed if no force is over 0.15 eV/Å. A learned potential proposes how the ions follow a strain or a field, and directions in which it slides are pinned. That can leave one cell's modulus a fifth too high. The moduli are Voigt's averages, an upper bound. Neighbours are counted within 1.32 times the cation's usual distance to its three nearest anions, and their means are over the cations. The mean bond length averages each kind of bond's median. The formation energy is from the elements' crystals and molecules, whose runs had their own cutoff and k-meshes, with no correction. The electrons' responses are plain r²SCAN's. The spectrum is of independent electrons on a finer mesh, with the empty bands raised by HSE06's shift. Tauc's line is fitted where α is 30,000 to 200,000 per cm, and no gap is given where it ends well below the cells' lowest transitions. The index is at 633 nm, from ε∞ in a finite field, with that spectrum's dispersion.", "check_against_measurements": {"summary": "Against measurements on dense films and bulk glasses of oxides and oxynitrides, this method's mean error, and its root-mean-square error in a change, were: density 1% low and 5% (45 cases); Young's modulus 18% low and 21% (29 cases); index 1% high and 3% (34 cases); dielectric constant κ 3% low and 37% (76 cases); Tauc gap 13% low and 23% (31 cases, and 1 with no value). Over amorphous materials of all sorts, they were 1% high and 2% for 50 bond lengths, and 1% high and 13% for 53 coordination numbers. No formation energy or thermal conductivity was compared.", "properties": {"density": {"bar": "met", "least_change_taken_as_resolved": "12%"}, "Young's modulus": {"bar": "missed, with an error in a change of 21% (23% among films), against a bar of 11% and 64% for predicting no change", "least_change_taken_as_resolved": "26%"}, "refractive index": {"bar": "missed, with an error in a change of 4.1% among films, against a bar of 3.5% and 19% for predicting no change", "least_change_taken_as_resolved": "7%"}, "dielectric constant κ": {"bar": "missed, with an error in a change of 37% (45% among films), against a bar of 15% and 90% for predicting no change", "least_change_taken_as_resolved": "45%"}, "Tauc gap": {"bar": "missed, with an error in a change of 23%, against a bar of 9% and 39% for predicting no change", "least_change_taken_as_resolved": "26%"}, "mean bond length": {"bar": "missed, with an error in a change of 2.7% among films, against a bar of 2% and 22% for predicting no change", "least_change_taken_as_resolved": "4%"}, "mean coordination number": {"bar": "missed, with an error in a change of 13% (15% among films), against a bar of 10% and 69% for predicting no change", "least_change_taken_as_resolved": "17%"}}}, "atoms_in_the_cell": {"Al": 18, "N": 18, "O": 44, "Si": 22}, "density_g_per_cm3": 2.931, "youngs_modulus_gpa": 154.224, "mean_coordination": 4.175, "mean_bond_length_angstrom": 1.753, "formation_energy_ev_per_atom": -2.431, "static_dielectric_constant": 7.05, "refractive_index": 1.737, "tauc_gap_ev": 5.561, "bulk_modulus_gpa": 106.241, "shear_modulus_gpa": 61.294, "electronic_dielectric_constant": 2.96, "hse06_gap_between_levels_at_gamma_ev": 4.286, "failures": [], "structure_from_the_learned_potential": {"cubic_cell_side_angstrom": 10.54, "positions_angstrom": {"Al": [[0.343, 4.984, 5.872], [2.391, 9.05, 0.762], [3.224, 0.326, 8.93], [0.296, 0.194, 0.228], [6.274, 9.166, 9.83], [6.64, 6.07, 5.573], [6.455, 6.284, 10.494], [4.646, 6.888, 1.726], [4.553, 8.443, 7.178], [7.164, 9.974, 2.321], [9.149, 9.831, 8.384], [0.536, 3.183, 1.027], [6.775, 4.657, 3.151], [6.46, 9.249, 5.116], [6.794, 1.93, 6.112], [0.674, 4.943, 8.684], [2.499, 3.328, 9.896], [3.642, 3.448, 2.427]], "N": [[9.119, 7.203, 1.774], [6.911, 0.09, 6.263], [6.174, 7.79, 6.295], [5.503, 10.051, 3.659], [8.034, 3.251, 6.012], [7.411, 5.665, 7.182], [6.436, 6.352, 1.872], [8.597, 3.274, 8.689], [0.211, 2.309, 7.136], [10.471, 6.245, 9.898], [5.385, 2.182, 4.969], [1.589, 8.674, 5.564], [3.639, 2.195, 9.073], [3.729, 6.841, 7.839], [4.935, 9.855, 8.543], [0.661, 3.315, 9.634], [6.62, 7.497, 9.208], [3.897, 8.56, 1.51]], "O": [[10.127, 4.583, 1.48], [5.694, 1.658, 0.106], [10.21, 8.69, 3.727], [3.665, 5.574, 2.505], [8.039, 3.437, 3.397], [10.388, 3.919, 4.633], [9.623, 1.446, 4.785], [10.265, 9.101, 9.695], [6.089, 3.921, 9.571], [6.419, 9.307, 0.952], [1.721, 5.019, 7.076], [9.923, 4.978, 7.363], [3.996, 9.608, 5.921], [7.454, 10.283, 8.941], [2.181, 10.522, 10.369], [7.848, 2.839, 0.745], [1.684, 0.771, 5.422], [10.299, 10.159, 6.895], [5.646, 3.65, 2.034], [2.186, 7.698, 10.027], [8.882, 9.984, 1.817], [2.522, 5.106, 9.459], [6.083, 1.826, 7.945], [0.726, 9.165, 1.38], [2.194, 9.952, 7.842], [4.229, 4.235, 6.64], [2.856, 9.912, 3.57], [9.872, 0.854, 9.313], [7.687, 6.082, 4.073], [2.401, 3.437, 1.15], [3.152, 6.119, 5.308], [7.442, 8.561, 3.553], [3.306, 3.691, 4.14], [4.552, 6.327, 10.527], [4.132, 1.708, 2.558], [0.248, 1.539, 1.294], [4.407, 7.611, 3.743], [0.007, 6.541, 5.252], [8.623, 8.298, 7.617], [1.747, 7.115, 3.367], [8.034, 5.312, 10.525], [0.769, 7.708, 7.842], [6.715, 1.261, 2.552], [5.665, 4.851, 4.626]], "Si": [[9.561, 5.87, 0.731], [6.442, 2.349, 1.373], [3.325, 6.523, 9.453], [3.243, 5.553, 6.809], [5.269, 2.467, 9.274], [7.344, 7.327, 7.687], [1.07, 9.106, 7.082], [6.296, 0.14, 7.82], [0.178, 1.149, 6.003], [7.723, 3.765, 9.979], [4.561, 3.663, 5.125], [9.872, 8.774, 2.157], [10.147, 2.35, 8.651], [9.051, 3.028, 4.617], [2.59, 9.98, 5.168], [4.181, 9.141, 3.048], [5.255, 1.209, 3.578], [0.7, 7.722, 4.496], [0.515, 7.707, 9.429], [3.168, 6.483, 3.767], [7.688, 7.117, 2.784], [8.421, 4.3, 7.281]]}}, "structure_relaxed_by_dft": {"cubic_cell_side_angstrom": 10.528, "positions_angstrom": {"Al": [[0.345, 4.986, 5.872], [2.399, 9.044, 0.768], [3.225, 0.333, 8.921], [0.3, 0.19, 0.228], [6.263, 9.158, 9.828], [6.632, 6.064, 5.567], [6.443, 6.263, 10.477], [4.642, 6.864, 1.737], [4.547, 8.44, 7.165], [7.169, 9.976, 2.324], [9.137, 9.823, 8.379], [0.536, 3.172, 1.037], [6.757, 4.658, 3.147], [6.471, 9.238, 5.112], [6.786, 1.935, 6.105], [0.674, 4.945, 8.677], [2.494, 3.325, 9.886], [3.63, 3.45, 2.428]], "N": [[9.106, 7.2, 1.769], [6.916, 0.098, 6.252], [6.167, 7.782, 6.286], [5.5, 10.038, 3.658], [8.024, 3.25, 5.997], [7.395, 5.656, 7.179], [6.433, 6.33, 1.872], [8.582, 3.259, 8.676], [0.2, 2.298, 7.119], [10.46, 6.24, 9.889], [5.371, 2.179, 4.968], [1.598, 8.661, 5.558], [3.635, 2.196, 9.055], [3.727, 6.845, 7.835], [4.932, 9.845, 8.532], [0.657, 3.307, 9.623], [6.611, 7.491, 9.208], [3.918, 8.547, 1.49]], "O": [[10.12, 4.577, 1.486], [5.699, 1.658, 0.1], [10.199, 8.689, 3.729], [3.658, 5.542, 2.503], [8.019, 3.439, 3.386], [10.378, 3.923, 4.627], [9.605, 1.444, 4.762], [10.252, 9.097, 9.69], [6.079, 3.932, 9.563], [6.423, 9.313, 0.958], [1.718, 5.02, 7.076], [9.91, 4.964, 7.361], [3.991, 9.602, 5.91], [7.446, 10.27, 8.932], [2.177, 10.51, 10.352], [7.847, 2.831, 0.744], [1.672, 0.769, 5.393], [10.281, 10.145, 6.877], [5.633, 3.645, 2.033], [2.19, 7.69, 10.019], [8.882, 9.983, 1.82], [2.523, 5.099, 9.442], [6.078, 1.831, 7.932], [0.734, 9.139, 1.376], [2.192, 9.955, 7.833], [4.223, 4.228, 6.645], [2.858, 9.895, 3.55], [9.861, 0.85, 9.301], [7.672, 6.075, 4.07], [2.396, 3.431, 1.148], [3.147, 6.112, 5.305], [7.436, 8.557, 3.549], [3.285, 3.68, 4.146], [4.548, 6.309, 10.522], [4.12, 1.706, 2.554], [0.251, 1.528, 1.301], [4.407, 7.583, 3.713], [10.521, 6.541, 5.259], [8.612, 8.291, 7.613], [1.736, 7.096, 3.362], [8.031, 5.306, 10.513], [0.77, 7.706, 7.839], [6.706, 1.259, 2.559], [5.646, 4.851, 4.622]], "Si": [[9.555, 5.863, 0.733], [6.44, 2.347, 1.376], [3.326, 6.516, 9.446], [3.243, 5.552, 6.811], [5.261, 2.472, 9.261], [7.331, 7.316, 7.687], [1.073, 9.101, 7.073], [6.294, 0.143, 7.806], [0.17, 1.142, 5.983], [7.719, 3.759, 9.967], [4.547, 3.659, 5.124], [9.866, 8.765, 2.157], [10.133, 2.346, 8.636], [9.038, 3.033, 4.601], [2.59, 9.973, 5.148], [4.19, 9.127, 3.033], [5.237, 1.205, 3.579], [0.697, 7.715, 4.498], [0.517, 7.702, 9.427], [3.159, 6.46, 3.763], [7.679, 7.11, 2.781], [8.405, 4.292, 7.273]]}}, "run_times": ["melt and quench on the learned potential PET-MAD-S 1.6 (with VASP's single points, to correct its pressure), 6 runs (99 to 102 atoms): 6,686 to 7,629 s each on 4 vCPUs (AMD EPYC).", "r²SCAN+rVV10 relaxation in VASP, 6 runs (99 to 102 atoms): 196 to 326 s each on 16 vCPUs (AMD EPYC, Intel Xeon).", "r²SCAN response to a field in VASP, 4 runs (99 to 102 atoms): 587 to 1,181 s each on 16 vCPUs (AMD EPYC, Intel Xeon).", "r²SCAN+rVV10 force constants in VASP, 4 runs (99 to 102 atoms): 426 to 818 s each on 16 vCPUs (AMD EPYC, Intel Xeon).", "r²SCAN+rVV10 elastic constants in VASP, 6 runs (99 to 102 atoms): 581 to 1,021 s each on 16 vCPUs (AMD EPYC).", "HSE06 levels in VASP, 4 runs (99 to 102 atoms): 116 to 159 s each on 16 vCPUs (AMD EPYC).", "r²SCAN optical spectrum in VASP, 4 runs (99 to 102 atoms): 412 to 626 s each on 16 vCPUs (AMD EPYC, Intel Xeon)."]}